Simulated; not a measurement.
{"formula": "K2Ga2As3", "space_group": "P2_1/c", "property": "relaxed structure and formation energy", "method": {"name": "r²SCAN+rVV10", "program": "dft"}, "notes": ["A learned potential took the relaxation's first steps, and DFT finished it. No distortion of lower symmetry was looked for, except any that an order of spins or orbitals brings, so the crystal may be unstable against one.", "The hull is built from a list of measured and predicted phases of these elements, in the same method. Most of those were relaxed by a learned potential and then loosely by DFT, which in a few left the potential's cell as it was.", "A label such as K1 counts that element's sites, in the structure's order.", "The formation energy is relative to bcc K, α-Ga and grey As.", "Our list of phases has no other structure of this formula, so none was compared.", "The gap in r²SCAN+rVV10 is typically 20 to 30% too narrow, by our tests."], "structure": {"cell": {"a": 13.758, "b": 6.71, "c": 15.531, "beta": 90.49}, "sites": [["K", "4e", 0.058, 0.0646, 0.0976], ["K", "4e", 0.1537, 0.5471, 0.0199], ["K", "4e", 0.3576, 0.0282, 0.0065], ["K", "4e", 0.4216, 0.535, 0.1069], ["Ga", "4e", 0.0916, 0.7466, 0.2596], ["Ga", "4e", 0.1853, 0.2271, 0.3263], ["Ga", "4e", 0.3167, 0.7406, 0.3201], ["Ga", "4e", 0.4088, 0.2132, 0.2689], ["As", "4e", 0.026, 0.0502, 0.3332], ["As", "4e", 0.1715, 0.5653, 0.3825], ["As", "4e", 0.2456, 0.6622, 0.677], ["As", "4e", 0.2552, 0.2067, 0.1805], ["As", "4e", 0.3353, 0.0554, 0.3982], ["As", "4e", 0.4691, 0.5412, 0.3225]], "relaxed_in": "r²SCAN+rVV10", "before_relaxation": {"source": "a measured one from the Crystallography Open Database", "space_group": "P2_1/c", "cell": {"a": 13.782, "b": 6.739, "c": 15.644, "beta": 90.4}, "sites": [["K", "4e", 0.0603, 0.066, 0.0983], ["K", "4e", 0.1522, 0.5518, 0.0189], ["K", "4e", 0.3571, 0.0318, 0.007], ["K", "4e", 0.4213, 0.5379, 0.1042], ["Ga", "4e", 0.0916, 0.7444, 0.2606], ["Ga", "4e", 0.1851, 0.2262, 0.3251], ["Ga", "4e", 0.3169, 0.7397, 0.3203], ["Ga", "4e", 0.4081, 0.2144, 0.2675], ["As", "4e", 0.0254, 0.0502, 0.3314], ["As", "4e", 0.1716, 0.5648, 0.383], ["As", "4e", 0.2455, 0.6647, 0.678], ["As", "4e", 0.2546, 0.2047, 0.18], ["As", "4e", 0.3337, 0.0559, 0.3957], ["As", "4e", 0.4689, 0.5407, 0.3217]]}}, "values": {"formation_energy_eV_per_atom": -0.594, "energy_above_hull_meV_per_atom": 0, "cohesive_energy_eV_per_atom": 3.04, "band_gap_eV": 1.64, "gap_is_direct": true, "least_direct_gap_eV": 1.64, "density_g_per_cm3": 4.1, "volume_Å3_per_atom": 25.6, "magnetic_order": "none", "dimensions_of_bonding": 3, "is_polar": false, "nearest_neighbours_Å": {"Ga–As": 2.44, "K–As": 3.14, "K–Ga": 3.24}, "neighbours": {"K1": "7 As (3 at 3.14 to 3.23 and 4 at 3.62 to 3.80 Å), 2 Ga at 3.28 and 3.33 Å and 2 K at 3.52 and 3.70 Å", "K2": "6 As at 3.22 to 3.65 Å, 1 Ga at 3.56 Å and 3 K (1 at 3.70, 1 at 3.91 and 1 at 3.92 Å)", "K3": "6 As at 3.25 to 3.55 Å, 1 Ga at 3.45 Å and 3 K (1 at 3.76, 1 at 3.84 and 1 at 3.94 Å)", "K4": "2 Ga at 3.24 and 3.32 Å, 7 As at 3.35 to 3.87 Å and 4 K at 3.76 to 4.00 Å [1 more Ga at 3.88 Å]", "Ga1 and Ga2": "4 As at 2.44 to 2.61 Å [GaAs₄ tetrahedron, angles 93 to 118°]", "Ga3": "4 As at 2.45 to 2.52 Å [GaAs₄ tetrahedron, angles 99 to 118°]", "Ga4": "4 As (3 at 2.49 and 1 at 2.51 Å), 1 Ga at 3.21 Å and 2 K at 3.24 and 3.32 Å [GaAs₄ tetrahedron, angles 95 to 123°]", "As1 and As6": "3 Ga at 2.49 to 2.53 Å and 5 K at 3.29 to 3.87 Å", "As2": "3 Ga (1 at 2.44, 1 at 2.51 and 1 at 2.52 Å) and 4 K (3 at 3.18 to 3.37 and 1 at 3.80 Å)", "As3 and As4": "1 As at 2.48 Å, 2 Ga at 2.47 to 2.56 Å and 4 K at 3.14 to 3.65 Å", "As5": "3 Ga (1 at 2.45, 1 at 2.49 and 1 at 2.61 Å) and 4 K at 3.22 to 3.49 Å"}, "lowest_mixture_of_other_formulas": [{"formula": "K3Ga3As4", "space_group": "Pnna", "share_of_atoms": 0.816, "formation_energy_eV_per_atom": -0.593, "structure_is_from": "the Materials Project"}, {"formula": "K2As3", "space_group": "Fmmm", "share_of_atoms": 0.102, "formation_energy_eV_per_atom": -0.531, "structure_is_by_analogy": true}, {"formula": "GaAs", "space_group": "F-43m", "share_of_atoms": 0.082, "formation_energy_eV_per_atom": -0.441, "structure_is_from": "the Materials Project"}], "energy_above_that_mixture_meV_per_atom": -20}, "measured": ["Measured at an unlisted temperature: a = 13.782 Å, b = 6.739 Å, c = 15.644 Å and β = 90.40° (Zeitschrift für Kristallographie 197, 287, 1991; COD 8104419). The relaxed volume is 1.3% smaller. In the measured cell, the relaxed fractional coordinates put every atom within 0.05 Å of its measured place.", "Measured: volume 25.95 Å³/atom (diffraction)."], "notes_on_the_results": {"notes": ["Its formula gives only the ratio of its atoms. Judged by their distances, some form As2 groups.", "Through its 4 As, each Ga shares an edge with 1 Ga, and corners with 5 Ga (Ga–As–Ga 90 to 116°). That count leaves out K.", "The relaxed crystal is itself among the listed phases, one from the Materials Project, and the Materials Project or the COD lists a sample in its space group.", "No moments survive from a start with parallel spins.", "The band gap is direct, at Γ. The conduction bands are as low at the zone-boundary point k = (0, 0.5, 0), to within 0.01 eV. Here k is in the reciprocal axes of the conventional cell."], "on_the_method": {"known_error": "On compounds with a large volume per atom in our tests, it missed measured formation enthalpies by 0.06 eV per atom and volumes by 1.7% on average. Its competing phases and elements may have used any of our builds. Put on one zero, their energies agreed within 0.13 meV per atom in nine of ten, but about one magnetic run in fifty ended in another state."}}, "run_times": {"relaxation_and_ground_state": ["The learned potential PET-MAD, first guess at the structure, which DFT may not use (56 atoms): 12 s on 4 vCPUs (AMD EPYC).", "r²SCAN+rVV10 single point, 2 runs (56 atoms): 43 s (8 k-points, spin-polarised) and 57 s (36 k-points) on 16 vCPUs (Intel Xeon).", "r²SCAN+rVV10 relaxation (56 atoms, 8 k-points, 6 steps): 84 s on 16 vCPUs (Intel Xeon).", "r²SCAN+rVV10 single point with band energies, 2 runs (56 atoms, 8 k-points): 50 s (bands at 18 k-points) and 68 s (bands at 32 k-points) on 16 vCPUs (Intel Xeon).", "Together these used 81 vCPU-minutes."]}}